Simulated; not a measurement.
{"formula": "Y6MgSi2S14", "space_group": "P3", "property": "infrared spectrum", "method": {"name": "r²SCAN, from the harmonic vibrations at Γ and the Born charges", "program": "dft", "known_error": "In our tests of r²SCAN on 200 measured infrared and Raman lines of 41 crystals, half of the frequencies were within 1.6% and nine in ten within 7%, soft ones worst, but no intensity was compared with a measurement."}, "notes": ["By symmetry, the optical modes are 22A + 22E, seen in both Raman and infrared spectra.", "Only a few kinds of bond are examined in naming a mode's motion, so it may also stretch others.", "The lines are at their harmonic, transverse frequencies. Stability away from Γ wasn't calculated. Intensities are areas, averaged over directions and for a mole of the formula as it's written. A relative one has the largest as 100. Brackets give the direction of the field that is absorbed. Only the main shares of the kinetic energy are given.", "The remaining notes are on the crystal's structure and ground state.", "The gap in r²SCAN is typically 20 to 30% too narrow, by our tests."], "structure": {"cell": {"a": 9.882, "c": 5.663}, "sites": [["Y", "3d", 0.1291, 0.3574, 0], ["Y", "3d", 0.3589, 0.2297, 0.5063], ["Mg", "1a", 0, 0, 0.282], ["Si", "1b", "1/3", "2/3", 0.4109], ["Si", "1c", "2/3", "1/3", 0.9195], ["S", "1b", "1/3", "2/3", 0.7812], ["S", "1c", "2/3", "1/3", 0.2891], ["S", "3d", 0.0905, 0.2504, 0.5258], ["S", "3d", 0.107, 0.5846, 0.2632], ["S", "3d", 0.2502, 0.1575, 0.0425], ["S", "3d", 0.5222, 0.1073, 0.77]], "relaxed_in": "r²SCAN", "starting_structure": "a calculated one from the Materials Project"}, "values": {"infrared_active_lines": 44, "strongest_line_cm-1": 275, "its_intensity_km_per_mol": 2488, "total_intensity_km_per_mol": 12299, "highest_polar_longitudinal_frequency_cm-1": 581, "lines": [{"frequency_cm-1": 63, "symmetry": "A (∥ c)", "relative_intensity": 3, "raman_active": true, "kinetic_energy": "Y 75%, S 24%"}, {"frequency_cm-1": 96, "symmetry": "E (⊥ c)", "relative_intensity": 1, "raman_active": true, "kinetic_energy": "Y 85%"}, {"frequency_cm-1": 104, "symmetry": "E (⊥ c)", "relative_intensity": 0, "raman_active": true, "kinetic_energy": "Y 80%, S 17%"}, {"frequency_cm-1": 107, "symmetry": "E (⊥ c)", "relative_intensity": 0, "raman_active": true, "kinetic_energy": "Y 79%, S 17%"}, {"frequency_cm-1": 107, "symmetry": "A (∥ c)", "relative_intensity": 0, "raman_active": true, "kinetic_energy": "Y 74%, S 16%"}, {"frequency_cm-1": 111, "symmetry": "A (∥ c)", "relative_intensity": 2, "raman_active": true, "kinetic_energy": "Y 79%, S 17%"}, {"frequency_cm-1": 128, "symmetry": "A (∥ c)", "relative_intensity": 19, "raman_active": true, "kinetic_energy": "S 57%, Y 27%"}, {"frequency_cm-1": 134, "symmetry": "E (⊥ c)", "relative_intensity": 2, "raman_active": true, "kinetic_energy": "Y 78%, S 17%"}, {"frequency_cm-1": 135, "symmetry": "E (⊥ c)", "relative_intensity": 3, "raman_active": true, "kinetic_energy": "Y 77%, S 19%"}, {"frequency_cm-1": 149, "symmetry": "E (⊥ c)", "relative_intensity": 16, "raman_active": true, "kinetic_energy": "S 57%, Y 27%"}, {"frequency_cm-1": 156, "symmetry": "A (∥ c)", "relative_intensity": 0, "raman_active": true, "kinetic_energy": "Y 59%, S 34%"}, {"frequency_cm-1": 159, "symmetry": "E (⊥ c)", "relative_intensity": 14, "raman_active": true, "kinetic_energy": "S 67%, Y 23%"}, {"frequency_cm-1": 162, "symmetry": "A (∥ c)", "relative_intensity": 48, "raman_active": true, "kinetic_energy": "Y 57%, S 37%"}, {"frequency_cm-1": 164, "symmetry": "E (⊥ c)", "relative_intensity": 11, "raman_active": true, "kinetic_energy": "S 63%, Y 20%, Si 17%"}, {"frequency_cm-1": 181, "symmetry": "A (∥ c)", "relative_intensity": 2, "raman_active": true, "kinetic_energy": "S 62%, Y 27%"}, {"frequency_cm-1": 186, "symmetry": "E (⊥ c)", "relative_intensity": 14, "raman_active": true, "kinetic_energy": "S 91%", "motion": "turns SiS₄ groups"}, {"frequency_cm-1": 195, "symmetry": "A (∥ c)", "relative_intensity": 0, "raman_active": true, "kinetic_energy": "Y 72%, S 23%"}, {"frequency_cm-1": 195, "symmetry": "E (⊥ c)", "relative_intensity": 28, "raman_active": true, "kinetic_energy": "S 76%, Y 20%"}, {"frequency_cm-1": 199, "symmetry": "A (∥ c)", "relative_intensity": 7, "raman_active": true, "kinetic_energy": "S 61%, Y 18%, Mg 17%"}, {"frequency_cm-1": 200, "symmetry": "E (⊥ c)", "relative_intensity": 13, "raman_active": true, "kinetic_energy": "S 87%"}, {"frequency_cm-1": 209, "symmetry": "E (⊥ c)", "relative_intensity": 2, "raman_active": true, "kinetic_energy": "S 90%"}, {"frequency_cm-1": 214, "symmetry": "A (∥ c)", "relative_intensity": 0, "raman_active": true, "kinetic_energy": "S 85%", "motion": "turns SiS₄ groups"}, {"frequency_cm-1": 224, "symmetry": "A (∥ c)", "relative_intensity": 0, "raman_active": true, "kinetic_energy": "S 85%", "motion": "turns SiS₄ groups"}, {"frequency_cm-1": 232, "symmetry": "E (⊥ c)", "relative_intensity": 4, "raman_active": true, "kinetic_energy": "S 89%"}, {"frequency_cm-1": 235, "symmetry": "E (⊥ c)", "relative_intensity": 5, "raman_active": true, "kinetic_energy": "S 90%", "motion": "bends SiS₄ groups"}, {"frequency_cm-1": 243, "symmetry": "E (⊥ c)", "relative_intensity": 0, "raman_active": true, "kinetic_energy": "S 89%"}, {"frequency_cm-1": 244, "symmetry": "A (∥ c)", "relative_intensity": 2, "raman_active": true, "kinetic_energy": "S 82%"}, {"frequency_cm-1": 247, "symmetry": "A (∥ c)", "relative_intensity": 4, "raman_active": true, "kinetic_energy": "S 92%"}, {"frequency_cm-1": 268, "symmetry": "A (∥ c)", "relative_intensity": 10, "raman_active": true, "kinetic_energy": "S 68%, Mg 26%", "motion": "stretches Mg–S"}, {"frequency_cm-1": 275, "symmetry": "E (⊥ c)", "relative_intensity": 100, "raman_active": true, "kinetic_energy": "S 80%"}, {"frequency_cm-1": 276, "symmetry": "A (∥ c)", "relative_intensity": 7, "raman_active": true, "kinetic_energy": "S 77%, Mg 17%"}, {"frequency_cm-1": 282, "symmetry": "E (⊥ c)", "relative_intensity": 6, "raman_active": true, "kinetic_energy": "S 93%"}, {"frequency_cm-1": 288, "symmetry": "A (∥ c)", "relative_intensity": 0, "raman_active": true, "kinetic_energy": "S 93%"}, {"frequency_cm-1": 298, "symmetry": "E (⊥ c)", "relative_intensity": 16, "raman_active": true, "kinetic_energy": "S 77%, Mg 20%", "motion": "stretches Mg–S"}, {"frequency_cm-1": 303, "symmetry": "A (∥ c)", "relative_intensity": 15, "raman_active": true, "kinetic_energy": "S 83%", "motion": "bends SiS₄ groups"}, {"frequency_cm-1": 309, "symmetry": "E (⊥ c)", "relative_intensity": 0, "raman_active": true, "kinetic_energy": "S 94%"}, {"frequency_cm-1": 315, "symmetry": "A (∥ c)", "relative_intensity": 0, "raman_active": true, "kinetic_energy": "S 86%", "motion": "bends SiS₄ groups"}, {"frequency_cm-1": 336, "symmetry": "E (⊥ c)", "relative_intensity": 14, "raman_active": true, "kinetic_energy": "S 51%, Mg 44%", "motion": "stretches Mg–S"}, {"frequency_cm-1": 401, "symmetry": "A (∥ c)", "relative_intensity": 0, "raman_active": true, "kinetic_energy": "S 99%", "motion": "stretches Si–S symmetrically"}, {"frequency_cm-1": 403, "symmetry": "A (∥ c)", "relative_intensity": 0, "raman_active": true, "kinetic_energy": "S 100%", "motion": "stretches Si–S symmetrically"}, {"frequency_cm-1": 503, "symmetry": "E (⊥ c)", "relative_intensity": 73, "raman_active": true, "kinetic_energy": "Si 60%, S 40%", "motion": "stretches Si–S antisymmetrically"}, {"frequency_cm-1": 523, "symmetry": "E (⊥ c)", "relative_intensity": 0, "raman_active": true, "kinetic_energy": "Si 60%, S 40%", "motion": "stretches Si–S antisymmetrically"}, {"frequency_cm-1": 561, "symmetry": "A (∥ c)", "relative_intensity": 43, "raman_active": true, "kinetic_energy": "Si 60%, S 40%", "motion": "stretches Si–S antisymmetrically"}, {"frequency_cm-1": 567, "symmetry": "A (∥ c)", "relative_intensity": 4, "raman_active": true, "kinetic_energy": "Si 62%, S 38%", "motion": "stretches Si–S antisymmetrically"}]}, "ground_state": {"method": "r²SCAN", "program": "dft", "energy_above_hull_meV_per_atom": 0, "magnetic_order": "none"}, "notes_on_the_results": {"notes": ["The Born charges, as means over directions and each element's atoms, are 3.95 for Y, 2.02 for Mg, 2.92 for Si and −2.25 for S. A line's dipole needn't follow from the mean Born charges, since their principal values run from −3.11 to −1.56 for S."]}, "run_times": {"this_property": ["r²SCAN DFPT Γ-point phonons, permittivity and Born charges with their ground state (23 atoms, 36 k-points, further k-points of its own for the field's response): 2.6 min on 16 vCPUs (Intel Xeon)."]}}